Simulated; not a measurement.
{"formula": "Ag2Cr3NbS8", "space_group": "P1", "property": "relaxed structure and formation energy", "method": {"name": "r²SCAN", "program": "dft", "known_error": "On compounds other than oxides and halides in our tests, it missed measured formation enthalpies by 0.06 eV per atom and volumes by 1.6% on average. Its competing phases and elements may have used any of our builds. Put on one zero, their energies agreed within 0.13 meV per atom in nine of ten, but about one magnetic run in fifty ended in another state."}, "notes": ["A learned potential took the relaxation's first steps, and DFT finished it. No distortion of lower symmetry was looked for, except any that an order of spins or orbitals brings, so the crystal may be unstable against one.", "The hull is built from a list of measured and predicted phases of these elements, in the same method. Most of those were relaxed by a learned potential and then loosely by DFT, which in a few left the potential's cell as it was.", "In our tests the cohesive energies of 22 transition metals missed by 0.4 eV per atom on average, and a compound carries its elements' errors in proportion.", "A label such as Ag1 counts that element's sites, in the structure's order.", "The formation energy is relative to fcc Ag, antiferromagnetic bcc Cr, bcc Nb and orthorhombic S₈.", "Its gap is called direct or indirect in the zone of the magnetic cell, which is twice as large as the crystal's primitive cell and folds its bands.", "r²SCAN can choose the wrong magnetic order, or give one to a crystal that really has none."], "caution": "Some of these results are doubtful; see the notes after them.", "structure": {"cell": {"a": 6.048, "b": 6.917, "c": 14.609, "alpha": 102, "beta": 102.31, "gamma": 90.41}, "sites": [["Ag", "1a", 0, 0, 0], ["Ag", "1a", 0.0779, 0.6105, 0.5046], ["Ag", "1a", 0.2553, 0.3705, 0.0052], ["Ag", "1a", 0.8432, 0.9842, 0.5005], ["Cr", "1a", 0.1596, 0.5702, 0.7532], ["Cr", "1a", 0.1603, 0.082, 0.7509], ["Cr", "1a", 0.2047, 0.4287, 0.2525], ["Cr", "1a", 0.6616, 0.8172, 0.748], ["Cr", "1a", 0.6956, 0.1663, 0.2512], ["Cr", "1a", 0.7069, 0.6799, 0.2496], ["Nb", "1a", 0.2539, 0.907, 0.2554], ["Nb", "1a", 0.6151, 0.3448, 0.7543], ["S", "1a", 0.0388, 0.3667, 0.8481], ["S", "1a", 0.0418, 0.866, 0.8415], ["S", "1a", 0.2627, 0.2835, 0.6455], ["S", "1a", 0.2768, 0.7841, 0.6601], ["S", "1a", 0.4226, 0.2224, 0.351], ["S", "1a", 0.4391, 0.7149, 0.3588], ["S", "1a", 0.4885, 0.3845, 0.1604], ["S", "1a", 0.4897, 0.875, 0.1448], ["S", "1a", 0.5394, 0.6295, 0.8572], ["S", "1a", 0.5449, 0.1106, 0.8479], ["S", "1a", 0.779, 0.033, 0.6587], ["S", "1a", 0.7833, 0.5274, 0.6548], ["S", "1a", 0.9112, 0.4648, 0.3414], ["S", "1a", 0.9229, 0.9673, 0.3462], ["S", "1a", 0.9866, 0.6343, 0.1548], ["S", "1a", 0.9884, 0.1361, 0.162]], "relaxed_in": "r²SCAN", "before_relaxation": {"source": "a calculated one from the Alexandria database", "space_group": "P1", "cell": {"a": 6.039, "b": 6.945, "c": 14.67, "alpha": 102.5, "beta": 101.22, "gamma": 90.53}, "sites": [["Ag", "1a", 0, 0, 0], ["Ag", "1a", 0.0742, 0.6128, 0.5024], ["Ag", "1a", 0.2513, 0.3742, 0.0023], ["Ag", "1a", 0.8329, 0.9862, 0.4981], ["Cr", "1a", 0.1645, 0.5664, 0.7523], ["Cr", "1a", 0.1662, 0.0753, 0.7499], ["Cr", "1a", 0.1956, 0.4453, 0.2504], ["Cr", "1a", 0.6628, 0.8074, 0.7465], ["Cr", "1a", 0.6827, 0.1798, 0.2496], ["Cr", "1a", 0.6945, 0.6906, 0.2477], ["Nb", "1a", 0.2479, 0.9157, 0.2524], ["Nb", "1a", 0.6118, 0.3422, 0.7526], ["S", "1a", 0.0383, 0.3614, 0.8444], ["S", "1a", 0.039, 0.8615, 0.8394], ["S", "1a", 0.26, 0.2771, 0.6448], ["S", "1a", 0.2822, 0.7765, 0.6587], ["S", "1a", 0.4067, 0.239, 0.3471], ["S", "1a", 0.429, 0.7269, 0.3575], ["S", "1a", 0.4814, 0.3953, 0.1582], ["S", "1a", 0.4944, 0.8847, 0.1431], ["S", "1a", 0.5342, 0.6298, 0.8568], ["S", "1a", 0.5431, 0.103, 0.8449], ["S", "1a", 0.7854, 0.0262, 0.6597], ["S", "1a", 0.7911, 0.5212, 0.6542], ["S", "1a", 0.8977, 0.4785, 0.3384], ["S", "1a", 0.9056, 0.9803, 0.3419], ["S", "1a", 0.9792, 0.6444, 0.1532], ["S", "1a", 0.9848, 0.1484, 0.1621]]}}, "values": {"formation_energy_eV_per_atom": -0.859, "energy_above_hull_meV_per_atom": 19, "cohesive_energy_eV_per_atom": 4.16, "band_gap_eV": 1.1, "gap_is_direct": false, "least_direct_gap_eV": 1.15, "density_g_per_cm3": 4.11, "volume_Å3_per_atom": 20.83, "magnetic_order": "antiferromagnetic", "kind_of_order_is_decided_in_this_method": true, "net_moment_μB_per_formula_unit": 0.0, "dimensions_of_bonding": 3, "is_polar": true, "nearest_neighbours_Å": {"Nb–S": 2.33, "Ag–S": 2.37, "Cr–S": 2.37}, "neighbours": {"Ag1 and Ag3": "3 S (2 at 2.37 to 2.38 and 1 at 3.26 to 3.35 Å, the nearest two 176 to 177° apart) and 1 Ag at 2.96 Å [AgS₃, flat, with angles of 72 to 177°; 1 more S at 3.41 to 3.48 Å]", "Ag2": "3 S (1 at 2.38, 1 at 2.39 and 1 at 3.24 Å, the nearest two 172° apart) and 1 Ag at 2.96 Å [AgS₃, flat, with angles of 74, 114 and 172°; 1 more S at 3.40 Å]", "Ag4": "4 S (2 at 2.38, 1 at 3.15 and 1 at 3.32 Å, the nearest two 174° apart) and 1 Ag at 2.96 Å [AgS₄, flat, with angles of 72 to 178°; 2 more S at 3.61 to 3.63 Å]", "Cr1, Cr5 and Cr6": "6 S at 2.38 to 2.49 Å and 1 Nb at 3.17 to 3.23 Å [CrS₆ octahedron, angles 84 to 94°]", "Cr2, Cr3 and Cr4": "6 S at 2.37 to 2.48 Å [CrS₆ octahedron, angles 84 to 96°]", "Nb1": "6 S at 2.33 to 2.64 Å and 3 Cr (1 at 3.18, 1 at 3.23 and 1 at 3.31 Å) [NbS₆ octahedron, uneven bonds, angles 76 to 100°]", "Nb2": "6 S at 2.33 to 2.64 Å and 1 Cr at 3.17 Å [NbS₆ octahedron, uneven bonds, angles 78 to 100°]", "S1, S11, S14 and S16": "2 Cr at 2.37 to 2.40 Å, 1 Ag at 2.37 to 2.38 Å and 1 Nb at 2.62 to 2.64 Å", "S2, S4, S7 and S13": "1 Ag at 2.38 to 2.39 Å and 3 Cr at 2.38 to 2.41 Å", "S3 and S10": "1 Nb at 2.35 to 2.41 Å, 2 Cr at 2.43 to 2.45 Å and 2 Ag at 3.32 to 3.41 Å", "S5, S8 and S9": "2 Cr at 2.41 to 2.48 Å and 1 Nb at 2.33 to 2.42 Å", "S6, S12 and S15": "1 Nb at 2.33 to 2.47 Å, 2 Cr at 2.39 to 2.49 Å and 1 Ag at 3.15 to 3.26 Å"}, "shortest_distances_of_other_pairs_Å": {"Cr–Cr": 3.36, "Ag–Cr": 3.63, "Ag–Nb": 3.91}, "lowest_mixture_of_other_formulas": [{"formula": "AgCrS2", "space_group": "R-3m", "share_of_atoms": 0.571, "formation_energy_eV_per_atom": -0.744, "structure_is_by_analogy": true}, {"formula": "NbS3", "space_group": "P2_1/m", "share_of_atoms": 0.182, "formation_energy_eV_per_atom": -0.947, "structure_is_from": "the Materials Project"}, {"formula": "Cr2S3", "space_group": "R-3", "share_of_atoms": 0.162, "formation_energy_eV_per_atom": -1.044, "structure_is_from": "the Materials Project"}, {"formula": "CrNb4S8", "space_group": "P6_3/mmc", "share_of_atoms": 0.084, "formation_energy_eV_per_atom": -1.31, "structure_is_from": "the Materials Project"}], "energy_above_that_mixture_meV_per_atom": 19}, "notes_on_the_results": {"notes": ["Through their 3 S, Ag1 and Ag3 each share an edge with 1 Cr, and corners with 5 Cr and 2 Nb. Through its 3 S, Ag2 shares an edge with 1 Cr, and corners with 6 Cr and 1 Nb. Through its 4 S, Ag4 shares edges with 2 Cr, and corners with 4 Cr and 4 Nb. Through their 6 S, Cr1, Cr3, Cr4 and Cr6 each share edges with 1 Ag, 4 Cr and 2 Nb, and corners with 3 Ag. Through its 6 S, Cr2 shares edges with 1 Ag, 4 Cr and 2 Nb, and corners with 4 Ag. Through its 6 S, Cr5 shares edges with 4 Cr and 2 Nb, and corners with 4 Ag. Through its 6 S, Nb1 shares edges with 6 Cr, and corners with 4 Ag. Through its 6 S, Nb2 shares edges with 6 Cr, and corners with 5 Ag.", "Another structure of this formula, one from the Materials Project in space group C2, lies 7 meV per atom below the crystal. That structure has a formation energy of −0.866 eV per atom and 19.3 Å³ per atom, and is listed with 14 atoms in its primitive cell. On its own mesh of k-points, that structure's gap is 0.2 eV in r²SCAN (a full calculation may find another magnetic order, and a gap that differs by about 1 eV).", "The AgCrS₂ in the mixture lies 14 meV per atom below a measured form, which is in space group R3m (COD 1534298).", "Without a U, the gap in r²SCAN of a compound with moments on an open d shell can be several times too narrow."]}, "run_times": {"relaxation_and_ground_state": ["The learned potential PET-OMat, first guess at the structure, which DFT may not use (28 atoms): 13 s on 4 vCPUs (AMD EPYC).", "r²SCAN single point, 59 runs: from 14 s (28 atoms, 24 k-points, light settings) to 2.7 min (28 atoms, 72 k-points, spin-polarised) on 16 vCPUs, summing to 46 min.", "r²SCAN relaxation, 4 runs (spin-polarised): from 77 s (28 atoms, 24 k-points, 9 steps) to 4.3 min (56 atoms, 12 k-points, 7 steps) on 16 vCPUs, summing to 11 min.", "r²SCAN single point with band energies, 2 runs (56 atoms, 36 k-points, spin-polarised): 5.2 min (bands at 22 k-points) and 7.0 min (bands at 74 k-points) on 16 vCPUs (Intel Xeon).", "Together these used 19 vCPU-hours."]}}